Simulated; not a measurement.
{"formula": "Ca2ZnAs2", "space_group": "Ibam", "property": "band gap under pressure", "method": {"name": "r²SCAN, from cells of slightly less and more volume with the shape and atoms relaxed, at 0 K", "program": "dft", "known_error": "In our tests of r²SCAN on nine mostly stiff crystals without moments, the gap's dE/d ln V was on average 1.0 eV from the measured one and its dE/dP 7 meV per GPa, though a soft crystal's error per GPa can be many times that."}, "values": {"gap_slope_with_pressure_meV_per_GPa": -30.1, "gap_slope_with_log_volume_eV": 1.68, "least_direct_gap_slope_with_log_volume_eV": 1.45, "hydrostatic_bulk_modulus_GPa": 55.8}, "structure": {"cell": {"a": 6.377, "b": 12.195, "c": 6.087}, "sites": [["Ca", "8j", 0.1915, 0.3609, 0], ["Zn", "4a", 0, 0, 0.25], ["As", "8j", 0.2233, 0.1176, 0]], "relaxed_in": "r²SCAN", "starting_structure": "a guess, made by putting other elements into another crystal's structure, and relaxing or resizing it with learned potentials"}, "ground_state": {"method": "r²SCAN", "program": "dft", "energy_above_hull_meV_per_atom": 37, "band_gap_eV": 0.6, "magnetic_order": "none"}, "notes_on_the_results": {"notes": ["With 2% less and more volume (steps of 0.02 in ln V), and the shape and atoms relaxed, the pressure changes by +1.16 and −1.07 GPa, which is a bulk modulus of 55.8 GPa. Each 1% of volume changes a by 0.37%, b by 0.27% and c by 0.36%.", "The r²SCAN gap changes by −35 meV when squeezed and by +32 meV when stretched, so dE/d ln V is 1.68 eV and dE/dP is −30.1 meV per GPa.", "The least direct gap changes by −30 meV when squeezed and by +28 meV when stretched, so its dE/d ln V is 1.45 eV and its dE/dP is −25.9 meV per GPa.", "The remaining notes are on the crystal's structure and ground state.", "The crystal lies 37 meV per atom above another structure of this formula, one built by analogy with a form of Ca₂CdAs₂, in space group Cmc2_1.", "At its size, the gap in r²SCAN is typically 20 to 40% too narrow, by our tests, and can be under half the real one."]}, "run_times": {"this_property": ["r²SCAN relaxation in a fixed cell, 6 runs (10 atoms, 180 k-points): from 6 s (3 steps) to 13 s (4 steps) on 16 vCPUs, summing to 56 s.", "r²SCAN single point with band energies, 3 runs (10 atoms, 96 k-points, bands at 46 k-points): 25 to 26 s each on 4 vCPUs (Intel Xeon), summing to 77 s.", "Together these used 20 vCPU-minutes."]}}